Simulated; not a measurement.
{"title": "H* + H* → H₂(g), at the two atoms of one dimer (Si–H and Si–H) on H-covered Si₀.₇₅Ge₀.₂₅(001)-2×1, strained to the lattice of Si (−1.0%)", "sort": "recombinative desorption", "process": "epitaxy on Si₀.₇₅Ge₀.₂₅ from the vapour, or its doping, pretreatment or contamination", "equation": "H* + H* → H₂(g)", "surface": "H-covered Si₀.₇₅Ge₀.₂₅(001)-2×1, strained to the lattice of Si (−1.0%): rows of dimers, eight to a cell. Each dangling bond bears H. The site is the two atoms of one dimer (Si and Si), which each bear H. In the equation, * marks a group on the surface.", "series": [{"series": "recombinative desorption, as the crystal changes (reaction: H* + H* → H₂(g); face: (001)-2×1; cover of the other sites: H; strain: that of growth on Si; at the two atoms of one dimer (Si–H and Si–H))", "what_changes": "the crystal", "here": "Si₀.₇₅Ge₀.₂₅"}, {"series": "recombinative desorption, as the cover of the other sites changes (reaction: H* + H* → H₂(g); crystal: Si₀.₇₅Ge₀.₂₅; face: (001)-2×1; strain: that of growth on Si; at the two atoms of one dimer (Si–H and Si–H))", "what_changes": "the cover of the other sites", "here": "H"}, {"series": "recombinative desorption, as the reaction changes (crystal: Si₀.₇₅Ge₀.₂₅; face: (001)-2×1; cover of the other sites: H; site: the two atoms of one dimer; strain: that of growth on Si)", "what_changes": "the reaction", "here": "H* + H* → H₂(g), at the two atoms of one dimer (Si–H and Si–H)"}, {"series": "recombinative desorption, as the site changes (reaction: H* + H* → H₂(g); crystal: Si₀.₇₅Ge₀.₂₅; face: (001)-2×1; cover of the other sites: H; strain: that of growth on Si)", "what_changes": "the site", "here": "at the two atoms of one dimer (Si–H and Si–H)"}, {"series": "recombinative desorption, as the site's atoms change (reaction: H* + H* → H₂(g); crystal: Si₀.₇₅Ge₀.₂₅; face: (001)-2×1; cover of the other sites: H; site: the two atoms of one dimer; strain: that of growth on Si)", "what_changes": "the site's atoms", "here": "at the two atoms of one dimer (Si–H and Si–H)"}, {"series": "recombinative desorption, as the strain changes (reaction: H* + H* → H₂(g); crystal: Si₀.₇₅Ge₀.₂₅; face: (001)-2×1; cover of the other sites: H; at the two atoms of one dimer (Si–H and Si–H))", "what_changes": "the strain", "here": "that of growth on Si"}], "method": {"slab": "The slab has 7 atomic layers, and was built, before its strain, at the weighted mean of the r²SCAN+rVV10 lattice constants of Si and Ge. Its atoms are in one fixed random arrangement, apart from the site's, and other arrangements would give other values. Its lowest two layers are held, as is the underside's ending of H. The top's reconstruction and cover were chosen, and weren't tested against others. For this record DFT relaxed all but the 64 held atoms of the slab's 160 (Ge₂₇Si₈₅H₄₈), in a periodic cell of 15.37 by 15.37 Å at 90° (2.36 nm²) that is 25 Å high.", "dft": "Plane-wave PAW DFT in our DFT code, with a cutoff of 510 eV (around which the plane waves fade out), the single k-point (0.25, 0.25), Gaussian smearing of 0.02 eV and a dipole correction. Each gas is one molecule in a box, at the same cutoff. Structures were converged on r²SCAN+rVV10's own forces, to 0.03 eV/Å unless a doubt says otherwise, by our optimiser, in which a learned potential only chooses the next point. Each energy is then a single point with a search for lower electronic states, magnetic ones included. The values in HSE06-D3(BJ), rev-vdW-DF2, RPBE and ωB97M-V are such single points on r²SCAN+rVV10's structures, and not those methods' own minima or saddles. RPBE has no dispersion term, so can put a state that dispersion binds, as it does a large adsorbed molecule, far too high.", "search": "Paths were searched with the potential PET-MAD (PET-MAD-S 1.6, learned from r²SCAN without spin), with D3(BJ) added. From 3 choices of reacting atoms it relaxed 96 poses with the bonds half made, tried to climb from 3 of them to saddles, and drove the bonds from 10 other starts, and found 13 paths, repeats included. 2 of the lowest paths were then tried in DFT. The record gives one that runs downhill from the gas if there is one, and otherwise the lowest, preferring those without side reactions. Each saddle has a negative curvature in DFT, and was followed down on both sides. A lower path, or another reaction altogether, may exist.", "clusters": "A value “on a cluster” is the slab's in ωB97M-V, plus the named method's less ωB97M-V's on H14GeSi8, which is cut from each structure around the reacting atoms, with H on its 12 cut bonds. A gas is its own cluster. Those runs are our DFT code's, all-electron and scalar-relativistic, with the functionals in x2c-TZVPPall with added diffuse functions, and with no counterpoise correction. CCSD(T) is on restricted Hartree–Fock orbitals, with a frozen core and frozen natural orbitals, in x2c-TZVPPall, and MP2 adds the step to x2c-QZVPPall with diffuse functions, without extrapolating. Whatever the cluster leaves out, such as most of a molecule's binding by dispersion, stays the hybrid's. As a test of the cut, the change from r²SCAN+rVV10 to ωB97M-V in the barrier differs by 0.03 eV between cluster and slab, or 1% of that value.", "zero_point_terms": "They are harmonic, from the vibrations of 8 atoms at and around the reacting bonds, with all the others held. Each is for r²SCAN+rVV10's own states, and needn't suit a method whose value is between others."}, "known_errors": ["This sort of step missed our check against measurements. Against 6 measured barriers to the desorption of H₂ from Si, Ge and diamond, and of HCl and HBr from Ge, with zero-point terms added and the lowest of our mechanisms for each, r²SCAN+rVV10 was off by 0.33 eV on average (15% of their mean size), and too high in 4. On the same structures the error was 0.34 eV (15%) in HSE06-D3(BJ), 0.43 eV (19%) in rev-vdW-DF2, 0.49 eV (21%) in RPBE. Of 8 differences over 0.3 eV between those cases, r²SCAN+rVV10 had the right sign in 8, and was off by 0.63 eV (39%) on average. Most of the references rest on desorption peaks with an assumed prefactor, and are uncertain by about 15%. The largest misses, on diamond, are each for one mechanism. ", "In 94 random steps of this kind, a second search with two to four times the tries found a path more than 0.1 eV lower, or one with no barrier, in 6, where barriers averaged 1.0 eV. Six slower ones hadn't ended, and neither search can find a mechanism that wasn't among its routes.", "On our structures, mostly of non-metals, VASP's single points repeated 133 of r²SCAN+rVV10's barriers to 0.008 eV on average (1% of their mean size), and 159 reaction energies to 0.012 eV (1%). A finer k-mesh moved such values by under 0.01 eV on average (under 1%), and by 0.17 eV at most.", "Energies are electronic ones, extrapolated to no smearing, with no zero-point, thermal or entropy terms and no spin–orbit coupling. They hold for this slab and coverage, and the slab's size wasn't varied for this case."], "reacting_bonds": {"site_and_mechanism": "the two groups join and leave", "bonds_to_form": ["H159–H160"], "bonds_to_break": ["Si11–H159", "Si12–H160"], "pairs_that_the_search_drew_together": ["Si11–H160"]}, "outcome": "One saddle was found on the path.", "values": [{"quantity": "barrier", "definition": "The energy of the saddle less that of the surface before the step.", "eV": {"r²SCAN+rVV10": 2.68, "CCSD(T) on a cluster": 2.93, "HSE06-D3(BJ)": 2.64, "rev-vdW-DF2": 2.5, "RPBE": 2.52, "ωB97M-V": 2.92}, "agreement": "The slab's 4 methods with dispersion span 0.42 eV, or 16% of r²SCAN+rVV10's value.", "zero_point_term_to_add_eV": {"r²SCAN+rVV10": -0.1}}, {"quantity": "reverse barrier", "definition": "The energy of the saddle less that of the path's end.", "eV": {"r²SCAN+rVV10": 0.54, "CCSD(T) on a cluster": 0.75, "HSE06-D3(BJ)": 0.56, "rev-vdW-DF2": 0.66, "RPBE": 0.72, "ωB97M-V": 0.65}, "agreement": "The slab's 4 methods with dispersion span 0.12 eV, or 22% of r²SCAN+rVV10's value.", "zero_point_term_to_add_eV": {"r²SCAN+rVV10": 0.02}}, {"quantity": "reaction energy", "definition": "The energy of the products apart less that of the surface before the step. It's negative where the step releases energy. The surface after is the lowest of 3 relaxed forms.", "eV": {"r²SCAN+rVV10": 2.18, "CCSD(T) on a cluster": 2.23, "HSE06-D3(BJ)": 2.16, "rev-vdW-DF2": 1.91, "RPBE": 1.79, "ωB97M-V": 2.34}, "agreement": "The slab's 4 methods with dispersion agree on the sign, and span 0.43 eV, or 20% of r²SCAN+rVV10's value. RPBE, without dispersion, has the same sign as r²SCAN+rVV10.", "zero_point_term_to_add_eV": {"r²SCAN+rVV10": -0.16}}, {"quantity": "reaction energy before anything leaves", "definition": "The energy of the path's end less that of the surface before the step.", "eV": {"r²SCAN+rVV10": 2.14, "CCSD(T) on a cluster": 2.18, "HSE06-D3(BJ)": 2.08, "rev-vdW-DF2": 1.85, "RPBE": 1.8, "ωB97M-V": 2.27}, "agreement": "The slab's 4 methods with dispersion agree on the sign, and span 0.42 eV, or 20% of r²SCAN+rVV10's value. RPBE, without dispersion, has the same sign as r²SCAN+rVV10.", "zero_point_term_to_add_eV": {"r²SCAN+rVV10": -0.12}}, {"quantity": "desorption energy of what leaves", "definition": "The energy of the products apart less that of the path's end. It includes the surface's relaxation afterwards, and no barrier to it was searched for.", "eV": {"r²SCAN+rVV10": 0.05, "CCSD(T) on a cluster": 0.05, "HSE06-D3(BJ)": 0.08, "rev-vdW-DF2": 0.06, "RPBE": -0.01, "ωB97M-V": 0.08}, "agreement": "The slab's 4 methods with dispersion agree on the sign, and span 0.03 eV.", "zero_point_term_to_add_eV": {"r²SCAN+rVV10": -0.04}}], "rate_constants": {"about": "log₁₀ of rates in s⁻¹ over one saddle at one site, by harmonic transition-state theory. Each takes its method's energies, and r²SCAN+rVV10's quantum vibrations of the atoms that the zero-point terms cover, with those under 50 cm⁻¹ raised to that. The spread is that of the methods with dispersion. It isn't the whole error, since tunnelling, other paths, anharmonic motion and the other atoms' entropy are left out. None is given where a barrier is too low for the theory, or from a molecule that the method binds by under 3kT. They haven't been checked against measurements, and aren't rates of growth or etching.", "tables": [{"of": "From the surface before the step over the saddle.", "rates": [{"celsius": 400, "log10_per_second": {"r²SCAN+rVV10": -6.2, "CCSD(T) on a cluster": -8.0, "HSE06-D3(BJ)": -5.8, "rev-vdW-DF2": -4.8, "RPBE": -4.9, "ωB97M-V": -7.9}, "spread_in_decades": 3.2}, {"celsius": 600, "log10_per_second": {"r²SCAN+rVV10": -1.7, "CCSD(T) on a cluster": -3.1, "HSE06-D3(BJ)": -1.4, "rev-vdW-DF2": -0.6, "RPBE": -0.7, "ωB97M-V": -3.0}, "spread_in_decades": 2.5}, {"celsius": 800, "log10_per_second": {"r²SCAN+rVV10": 1.2, "CCSD(T) on a cluster": 0.0, "HSE06-D3(BJ)": 1.4, "rev-vdW-DF2": 2.0, "RPBE": 1.9, "ωB97M-V": 0.1}, "spread_in_decades": 2.0}, {"celsius": 1000, "log10_per_second": {"r²SCAN+rVV10": 3.1, "CCSD(T) on a cluster": 2.1, "HSE06-D3(BJ)": 3.3, "rev-vdW-DF2": 3.8, "RPBE": 3.8, "ωB97M-V": 2.2}, "spread_in_decades": 1.7}]}]}, "notes": ["HSE06-D3(BJ)'s values are less sure, since the program warned of the path's end (dispersion reference change)."], "states": {"about": "All of these are r²SCAN+rVV10's, unless a key names another method. An atom's number is its place in the cell, and a bonded neighbour is any atom within about 1.3 times the sum of the covalent radii, which at a saddle can be a mere contact. Energies count from the surface before the step, with any arriving gas far away. An imaginary wavenumber is from DFT's curvature along a direction that the optimiser's model gave, so its size is a lower limit. Stiff vibrations are the harmonic ones above 1300 cm⁻¹, of the atoms around the reacting bonds alone. Bader's charges are left out where their basins were doubtful, and on a slab with covalent bonds between like atoms, where their signs can mislead. Löwdin's are on another scale, and are too positive by the electrons that their orbitals miss, as their mean shows. A slab's gap and edges are those of the whole thin slab at its k-points, surface states and underside included, so they aren't the material's own. Those points omit Γ, so they can overstate even the slab's gap, and serve only to compare states. Where a molecule has no bound empty level, its LUMO is a state of its box. The dipole is the whole cell's, and is positive where its positive end is on top.", "in_order": [{"state": "the surface before the step", "is": "a minimum", "energy_eV": 0.0, "lengths_Å": {"H159–H160": 3.5, "Si11–H159": 1.49, "Si12–H160": 1.49, "Si11–H160": 3.26}, "stiff_vibrations_per_cm": [2156, 2163], "bonded_neighbours_Å": {"Si11": "H159 1.49, Si27 2.34, Si12 2.40, Ge23 2.38", "Si12": "H160 1.49, Si28 2.35, Si24 2.35, Si11 2.40", "H159": "Si11 1.49", "H160": "Si12 1.49"}, "loewdin_charges_e": {"Si11": 0.17, "Si12": 0.15, "H159": -0.04, "H160": -0.04, "mean of all atoms": 0.04}, "gap_eV": {"r²SCAN+rVV10": 1.97, "HSE06-D3(BJ)": 2.42}, "band_edges_from_the_vacuum_eV": {"r²SCAN+rVV10": {"highest_filled": -5.23, "lowest_empty": -3.26}, "HSE06-D3(BJ)": {"highest_filled": -5.46, "lowest_empty": -3.04}}, "dipole_e_Å": 0.23}, {"state": "the path's start", "is": "a minimum", "energy_eV": 0.0, "lengths_Å": {"H159–H160": 3.49, "Si11–H159": 1.49, "Si12–H160": 1.49, "Si11–H160": 3.26}}, {"state": "the saddle", "is": "a saddle", "energy_eV": 2.68, "lengths_Å": {"H159–H160": 0.97, "Si11–H159": 1.68, "Si12–H160": 2.12, "Si11–H160": 1.72}, "angles_deg": {"Si11–H159–H160": 76, "Si12–H160–H159": 149}, "imaginary_wavenumber_per_cm": 871, "stiff_vibrations_per_cm": [1470, 1857], "bonded_neighbours_Å": {"Si11": "H159 1.68, H160 1.72, Si27 2.33, Si12 2.41, Ge23 2.37", "Si12": "Si28 2.38, Si24 2.38, Si11 2.41", "H159": "H160 0.97, Si11 1.68", "H160": "H159 0.97, Si11 1.72"}, "loewdin_charges_e": {"Si11": 0.28, "Si12": -0.23, "H159": 0.05, "H160": 0.15, "mean of all atoms": 0.04}, "gap_eV": {"r²SCAN+rVV10": 1.79, "HSE06-D3(BJ)": 2.2}, "dipole_e_Å": 0.25}, {"state": "the path's end", "is": "a minimum", "energy_eV": 2.14, "lengths_Å": {"H159–H160": 0.74, "Si11–H159": 3.36, "Si12–H160": 4.3, "Si11–H160": 3.23}, "stiff_vibrations_per_cm": [4391], "bonded_neighbours_Å": {"Si11": "Si12 2.30, Si27 2.32, Ge23 2.36", "Si12": "Si11 2.30, Si28 2.38, Si24 2.38", "H159": "H160 0.74", "H160": "H159 0.74"}, "loewdin_charges_e": {"Si11": 0.25, "Si12": -0.15, "H159": 0.04, "H160": 0.04, "mean of all atoms": 0.04}, "gap_eV": {"r²SCAN+rVV10": 1.31, "HSE06-D3(BJ)": 1.7}, "dipole_e_Å": 0.18}, {"state": "the surface after the step", "is": "a minimum", "bonded_neighbours_Å": {"Si11": "Si12 2.30, Si27 2.32, Ge23 2.35", "Si12": "Si11 2.30, Si24 2.38, Si28 2.38"}, "loewdin_charges_e": {"Si11": 0.24, "Si12": -0.14, "mean of all atoms": 0.04}, "gap_eV": {"r²SCAN+rVV10": 1.26, "HSE06-D3(BJ)": 1.65}, "band_edges_from_the_vacuum_eV": {"r²SCAN+rVV10": {"highest_filled": -5.14, "lowest_empty": -3.89}, "HSE06-D3(BJ)": {"highest_filled": -5.33, "lowest_empty": -3.68}}, "dipole_e_Å": 0.17}, {"state": "the leaving gas", "is": "a molecule of H₂", "lengths_Å": {"H159–H160": 0.74}, "stiff_vibrations_per_cm": [4428], "bonded_neighbours_Å": {"H159": "H160 0.74", "H160": "H159 0.74"}, "loewdin_charges_e": {"H159": 0.04, "H160": 0.04, "mean of all atoms": 0.04}, "homo_lumo_gap_eV": {"r²SCAN+rVV10": 10.91, "HSE06-D3(BJ)": 11.49}}]}, "structures": {"about": "Positions in Å of the reacting groups and the atoms that hold them, with the vacuum along +z. The slab is periodic in its plane, so two bonded atoms may be printed a cell apart. The minima and saddles are r²SCAN+rVV10's.", "the path's start": "Si11 8.45 7.74 15.18; Si12 10.85 7.70 15.14; Ge23 7.80 5.80 13.96; Si24 11.42 5.76 13.93; Si27 7.84 9.62 13.92; Si28 11.43 9.61 13.91; H159 7.92 7.76 16.57; H160 11.41 7.72 16.53", "the saddle": "Si11 8.65 7.73 14.84; Si12 11.01 7.70 15.37; Ge23 7.79 5.72 13.93; Si24 11.41 5.82 13.96; Si27 7.84 9.69 13.88; Si28 11.42 9.55 13.94; H159 8.23 7.77 16.47; H160 9.20 7.76 16.47", "the path's end": "Si11 8.82 7.73 14.72; Si12 11.03 7.70 15.37; Ge23 7.78 5.75 13.98; Si24 11.41 5.81 13.97; Si27 7.84 9.66 13.91; Si28 11.43 9.56 13.94; H159 6.68 8.01 17.30; H160 7.36 8.05 17.59"}, "run_times": ["relaxations with the learned potential PET-MAD and D3(BJ) (160 atoms): 39 s on 8 vCPUs (AMD EPYC).", "search for the step's paths with the learned potential PET-MAD and D3(BJ) (160 atoms): 884 s on 16 vCPUs (AMD EPYC).", "r²SCAN+rVV10 relaxation in our DFT code, with the learned potential PET-MAD choosing the steps, 4 runs (158 to 160 atoms): 50 to 98 s each on 16 vCPUs (AMD EPYC).", "r²SCAN+rVV10 single point in our DFT code, with a search for lower electronic states, 8 runs (158 to 160 atoms): 99 to 299 s each on 16 vCPUs (AMD EPYC).", "r²SCAN+rVV10 search for saddles and their ends in our DFT code, with the learned potential PET-MAD choosing the steps (160 atoms): 1,256 s on 16 vCPUs (AMD EPYC).", "r²SCAN+rVV10 relaxation of a molecule in our DFT code, with the learned potential PET-MAD choosing the steps (2 atoms): 15 s on 8 vCPUs (AMD EPYC).", "r²SCAN+rVV10 single point of a molecule in our DFT code, with a search for lower electronic states (2 atoms): 19 s on 8 vCPUs (AMD EPYC).", "rev-vdW-DF2 single point of a molecule in our DFT code, with a search for lower electronic states (2 atoms): 11 s on 8 vCPUs (AMD EPYC).", "RPBE single point of a molecule in our DFT code, with a search for lower electronic states (2 atoms): 7 s on 8 vCPUs (AMD EPYC).", "HSE06-D3(BJ) single point of a molecule in our DFT code, with a search for lower electronic states (2 atoms): 11 s on 8 vCPUs (AMD EPYC).", "ωB97M-V single point of a molecule in our DFT code, with a search for lower electronic states (2 atoms): 30 s on 8 vCPUs (AMD EPYC).", "rev-vdW-DF2 single point in our DFT code, with a search for lower electronic states (160 atoms): 69 s on 16 vCPUs (AMD EPYC).", "RPBE single point in our DFT code, with a search for lower electronic states (160 atoms): 71 s on 16 vCPUs (AMD EPYC).", "HSE06-D3(BJ) single point in our DFT code, with a search for lower electronic states (160 atoms): 24 s on one H200.", "ωB97M-V single point in our DFT code, with a search for lower electronic states (160 atoms): 76 s on one H200.", "rev-vdW-DF2 single points on 3 structures in our DFT code, with a search for lower electronic states (160 atoms): 204 s on 16 vCPUs (AMD EPYC).", "RPBE single points on 3 structures in our DFT code, with a search for lower electronic states (160 atoms): 167 s on 16 vCPUs (AMD EPYC).", "HSE06-D3(BJ) single points on 3 structures in our DFT code, with a search for lower electronic states (160 atoms): 94 s on one H200.", "ωB97M-V single points on 3 structures in our DFT code, with a search for lower electronic states (160 atoms): 238 s on one H200.", "r²SCAN+rVV10 force constants by finite differences in our DFT code, 4 runs (158 to 160 atoms): 401 to 589 s each on 16 vCPUs (AMD EPYC).", "r²SCAN+rVV10 force constants by finite differences in our DFT code (2 atoms): 19 s on 8 vCPUs (AMD EPYC).", "single points of a molecule or a capped cluster in HSE06-D3(BJ), ωB97M-V, r²SCAN+rVV10, in a triple-zeta basis, in our DFT code, 5 runs (2 to 23 atoms): 7 to 58 s each on 8 vCPUs (Intel Xeon).", "CCSD(T) of a molecule or a capped cluster in a triple-zeta basis, with MP2 in a quadruple-zeta one, in our DFT code, 4 runs (21 to 23 atoms): 66 to 119 s each on 32 vCPUs (AMD EPYC).", "CCSD(T) of a molecule or a capped cluster in a triple-zeta basis, with MP2 in a quadruple-zeta one, in our DFT code (2 atoms): 5 s on 8 vCPUs (Intel Xeon)."]}